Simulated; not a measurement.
{"formula": "La2Ag2Au", "space_group": "Amm2", "property": "relaxed structure and formation energy", "method": {"name": "r²SCAN", "program": "dft", "known_error": "On alloys and other crystals with few anions or none in our tests, it missed measured formation enthalpies by 0.05 eV per atom and volumes by 1.5% on average. Its competing phases and elements may have used any of our builds. Put on one zero, their energies agreed within 0.13 meV per atom in nine of ten, but about one magnetic run in fifty ended in another state."}, "notes": ["A learned potential took the relaxation's first steps, and DFT finished it. No distortion of lower symmetry was looked for, except any that an order of spins or orbitals brings, so the crystal may be unstable against one.", "The values with spin–orbit coupling rest on a further run, with no atom moved. All the others leave it out.", "The hull is built from a list of measured and predicted phases of these elements, in the same method. Most of those were relaxed by a learned potential and then loosely by DFT, which in a few left the potential's cell as it was.", "In our tests the cohesive energies of 22 transition metals missed by 0.4 eV per atom on average, and a compound carries its elements' errors in proportion.", "The states at the Fermi level are averaged over about 0.1 eV.", "A label such as La1 counts that element's sites, in the structure's order.", "The formation energy is relative to double hcp La, fcc Ag and fcc Au.", "Our list of phases has no other structure of this formula, so none was compared."], "structure": {"cell": {"a": 3.877, "b": 4.435, "c": 15.087}, "sites": [["La", "2a", 0, 0, 0], ["La", "2a", 0, 0, 0.245], ["Ag", "2b", 0.5, 0, 0.43], ["Ag", "2b", 0.5, 0, 0.6217], ["Au", "2b", 0.5, 0, 0.8173]], "relaxed_in": "r²SCAN", "before_relaxation": {"source": "a calculated one from the Alexandria database", "space_group": "Amm2", "cell": {"a": 3.854, "b": 4.479, "c": 15.22}, "sites": [["La", "2a", 0, 0, 0], ["La", "2a", 0, 0, 0.245], ["Ag", "2b", 0.5, 0, 0.4296], ["Ag", "2b", 0.5, 0, 0.6213], ["Au", "2b", 0.5, 0, 0.8167]]}}, "values": {"formation_energy_eV_per_atom": -0.475, "energy_above_hull_meV_per_atom": 65, "cohesive_energy_eV_per_atom": 3.88, "band_gap_eV": 0.0, "states_at_fermi_level_per_eV_per_atom": 0.68, "unenhanced_sommerfeld_coefficient_mJ_per_K2_per_mol_of_atoms": 1.6, "density_g_per_cm3": 8.84, "volume_Å3_per_atom": 25.94, "magnetic_order": "none", "formation_energy_with_spin_orbit_eV_per_atom": -0.484, "band_gap_with_spin_orbit_eV": 0.0, "states_at_fermi_level_with_spin_orbit_per_eV_per_atom": 0.68, "dimensions_of_bonding": 3, "is_polar": true, "nearest_neighbours_Å": {"Ag–Au": 2.8, "Ag–Ag": 2.89, "La–Ag": 3.13, "La–Au": 3.14}, "neighbours": {"La1": "8 Ag (4 at 3.13 and 4 at 3.47 Å), 2 Au at 3.37 Å and 3 La (1 at 3.70 and 2 at 3.88 Å)", "La2": "4 Au at 3.14 Å, 6 Ag (2 at 3.40 and 4 at 3.48 Å) and 3 La (1 at 3.70 and 2 at 3.88 Å)", "Ag1": "2 Au at 2.80 Å, 1 Ag at 2.89 Å and 6 La (4 at 3.13 and 2 at 3.40 Å)", "Ag2": "1 Ag at 2.89 Å, 1 Au at 2.95 Å (Ag–Ag–Au 180°) and 8 La (4 at 3.47 and 4 at 3.48 Å)", "Au": "3 Ag (2 at 2.80 and 1 at 2.95 Å) and 6 La (4 at 3.14 and 2 at 3.37 Å)"}, "shortest_distances_of_other_pairs_Å": {"Au–Au": 3.88}, "lowest_mixture_of_other_formulas": [{"formula": "LaAg2", "space_group": "Imma", "share_of_atoms": 0.6, "formation_energy_eV_per_atom": -0.3, "structure_is_from": "the Materials Project"}, {"formula": "LaAu", "space_group": "Cmcm", "share_of_atoms": 0.4, "formation_energy_eV_per_atom": -0.9, "structure_is_from": "the Materials Project"}], "energy_above_that_mixture_meV_per_atom": 65}, "notes_on_the_results": {"notes": ["No lower state came from starting with parallel or opposed spins."]}, "run_times": {"relaxation_and_ground_state": ["The learned potential PET-MAD, first guess at the structure, which DFT may not use (5 atoms): 14 s on 4 vCPUs (Intel Xeon).", "r²SCAN single point, 10 runs: from 9 s (5 atoms, 280 k-points, light settings) to 28 s (10 atoms, 144 k-points, spin-polarised, light settings) on 4 vCPUs (AMD EPYC), summing to 3.1 min.", "r²SCAN single point, 2 runs (10 atoms, 144 k-points, spin-polarised, light settings): 16 to 18 s each on 16 vCPUs (AMD EPYC).", "r²SCAN relaxation (5 atoms, 320 k-points, 6 steps): 21 s on 4 vCPUs (AMD EPYC).", "r²SCAN single point with band energies (5 atoms, 336 k-points, bands at 310 k-points): 12 s on 16 vCPUs (AMD EPYC).", "r²SCAN single point with density of states (5 atoms, 160 k-points, 1,280-point k-mesh for the density of states): 21 s on 4 vCPUs (AMD EPYC).", "r²SCAN+SOC single point with density of states (5 atoms, 160 k-points, 1,280-point k-mesh for the density of states): 26 s on 16 vCPUs (AMD EPYC).", "Together these used 35 vCPU-minutes."]}}